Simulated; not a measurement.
{"formula": "La2Ir3AgGa4", "space_group": "P-4m2", "property": "optical response and colour of a metal", "method": {"name": "r²SCAN", "program": "dft", "known_error": "In our tests on 21 metals, its reflectance near 633 nm missed the measured one by 4 percentage points in the median, but by 19 to 28 in copper, TiN and AuAl₂, and in an earlier test by 38 in VN."}, "notes": ["The spectrum is that of independent particles, without local fields or spin–orbit coupling. The free electrons' damping isn't calculated, but taken as 0.1 eV. The transitions between bands are smeared by 0.1 eV, and their lifetimes, which would smooth peaks and dips, are left out.", "A reflectance is a flat surface's at normal incidence, and the colour is that of its mirror reflection in daylight. They and ε are means over polarisations. The film is free-standing and has that mean ε, and the sunlight is AM1.5G. The sphere is far smaller than the wavelength, and a value for a range is a mean over photon energy.", "r²SCAN misplaces the f levels of La, so the transitions from or to them are unreliable.", "The lowest plasmon is taken as the first energy at which ε₁ rises through zero with an ε₂ under 2, or under 5 if that zero is sharp. The strongest peak of energy loss can lie far higher. Over 8 eV ε₁ often grazes zero, so the plasmon can be many eV wide, and another zero could have counted. Its energy hasn't been tested against measurement."], "values": {"unscreened_plasma_energy_of_free_electrons_eV": 3.84, "least_unscreened_plasma_energy_over_polarisations_eV": 2.22, "polarisation_of_plasmon_and_onset": "across c", "lowest_plasmon_eV": 13.6, "interband_onset_eV": null, "reflectance_percent": {"450 nm": 53, "550 nm": 56, "633 nm": 52, "650 nm": 53}, "permittivity_at_633_nm": {"ε1": -0.78, "ε2": 17}, "interband_ε2": {"0.5 eV": 71, "0.75 eV": 48, "1 eV": 32, "1.25 eV": 26, "1.5 eV": 23, "2 eV": 18, "3 eV": 12, "5 eV": 6.8}, "plasmonic_quality_−ε1/ε2_at_633_nm": 0.05, "colour_CIELAB": {"L*": 79, "a*": -1, "b*": 1, "C*": 2}, "sunlight_absorbed_by_an_opaque_piece_percent": 39, "daylight_through_a_10_nm_film_percent": 26, "width_of_hyperbolic_range_eV": 0.0, "absorption_of_a_small_sphere_in_water_um2_per_um3": {"400 to 700 nm": 18, "700 to 1350 nm": 5.8}, "mean_interband_ε2_from_800_to_2500_nm": 37}, "structure": {"cell": {"a": 4.322, "c": 10.384}, "sites": [["La", "2g", 0, 0.5, 0.2554], ["Ir", "1a", 0, 0, 0], ["Ir", "2g", 0, 0.5, 0.6292], ["Ag", "1b", 0.5, 0.5, 0], ["Ga", "1c", 0.5, 0.5, 0.5], ["Ga", "1d", 0, 0, 0.5], ["Ga", "2g", 0, 0.5, 0.8694]], "relaxed_in": "r²SCAN", "starting_structure": "a calculated one from the Alexandria database"}, "ground_state": {"method": "r²SCAN", "program": "dft", "energy_above_hull_meV_per_atom": 66, "magnetic_order": "none"}, "notes_on_the_results": {"notes": ["The free electrons' plasma energy is 3.84 eV (4.4 across c and 2.2 along c). The plasmon is given for light polarised across c, where the crystal conducts best. That polarisation's ε₁ first rises through zero at 4.17 eV, but with an ε₂ of 7.1 that is too damped to count as a plasmon. The lowest zero that is sharp, or has little loss, is the plasmon at 13.60 eV.", "For light polarised across c, the ε₂ of the transitions between bands is already over 1 at 0.3 eV, the lowest energy that is looked at, so no onset is given. A clear window, in which it stays under 1 just above the plasmon, is looked for only where the plasmon lies under 5 eV.", "The absorption of a small sphere of it in water has no strong, clear peak between 0.5 and 5 eV, but rises to 67 μm² per μm³ by 5 eV. The sphere's plasmon needs ε₁ near −3.5 and a small ε₂.", "From 6.50 eV to 7.55 eV, ε₁ is negative for one polarisation and positive for another, and that is the widest of several such stretches. But to count as hyperbolic it has to be larger in size than ε₂ in both, and no such range is 0.05 eV wide. Within that stretch it comes nearest at 6.99 eV, where ε is 1.1 + 6.0i across c and −1.2 + 6.2i along c."]}, "run_times": {"this_property": ["r²SCAN single point with independent-particle optics (10 atoms, 294 k-points, 147-point k-mesh for the optics, 173 bands, k·p interpolation between the k-points): 97 s on 4 vCPUs (AMD EPYC)."]}}